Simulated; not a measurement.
{"material": "amorphous PYO₄ on InGaAs₂", "family": "amorphous insulators on silicon, germanium and other cubic channels", "design": {"channel": "InGaAs2", "host": "P", "guest": "Y", "share": 0.5, "nitrogen": 0}, "what": "one cell of amorphous PYO₄", "formula": "Y17O68P17", "method": "Quenched from the melt with the learned potential PET-MAD, which also gave the vibrations, and relaxed with its cell in r²SCAN (our DFT code). The gap with vibrations is from one snapshot, so its difference from the gap at rest is noisy. A gap is at Γ. It passes over one filled level for every 20 anions, and up to as many empty ones that are spread over fewer than ten atoms. The optical permittivity is from r²SCAN in VASP.", "check_against_measurements": {"summary": "This method failed its check, against internal photoemission from one group on 12 channels and photoemission from seven groups on silicon. Between channels, a change in the insulator's conduction edge over the channel's valence edge was 0.68 eV off (root mean square), where 0.5 was allowed and predicting no change gives 0.70. A change of insulator was 0.69 eV off for electrons, against 0.64, and 0.87 for holes, against 0.92. Without silica, both were about twice as far off as predicting no change. Against internal photoemission, the conduction edges of insulators other than silica lay 0.5 eV too low on silicon, on average, and 0.5 eV too high on germanium. Barriers for holes were 0.7 eV too high on average, and Al₂O₃'s and HfO₂'s on silicon 0.9 to 2.3 eV too high. Nine of the alloy channels weren't compared, SiGe among them. The channel's gap, which the barrier for electrons subtracts, is unchecked, as are the density, the permittivity and the bonds.", "properties": {}}, "caveats": ["By our own rule, a cell is partly crystallised if its cations' strongest Bragg peak is over half a perfect crystal's. Glassy ones have 0.15 to 0.4 of it, and some lie between.", "The hybrid's gaps of these glasses can miss those of real films by about 2 eV either way. Silica's is 9.9 eV against a measured 8.9 (Afanas'ev and Stesmans, 2000)."], "quench_ps": 14.1, "partly_crystallised": false, "density_g_cm3": 3.635, "optical_permittivity_zz": 2.797, "gap_ev": {"r2scan": 5.383, "hse06": 6.479, "dielectric_dependent_pbe0": 8.276, "dielectric_dependent_pbe0_with_vibrations": 8.122}, "cations": {"P": {"anions_around": 4.0, "median_bond_angstrom": 1.536}, "Y": {"anions_around": 6.824, "median_bond_angstrom": 2.333}}, "largest_force_left_ev_angstrom": 0.038, "structure_from_learned_potential": {"lattice_angstrom": [[11.29, 0.0, 0.0], [0.0, 11.29, 0.0], [0.0, 0.0, 11.29]], "sites_fractional": [["O", 0.4963, 0.7719, 0.3378], ["O", 0.1146, 0.8014, 0.7879], ["O", 0.423, 0.6119, 0.055], ["O", 0.3452, 0.8711, 0.4671], ["Y", 0.4573, 0.3704, 0.5808], ["Y", 0.4737, 0.8437, 0.8557], ["O", 0.7325, 0.1535, 0.6829], ["Y", 0.1303, 0.5038, 0.1684], ["O", 0.5905, 0.3626, 0.7446], ["O", 0.1454, 0.9521, 0.6199], ["P", 0.158, 0.6237, 0.4387], ["O", 0.2978, 0.4397, 0.7077], ["Y", 0.5481, 0.6437, 0.2097], ["O", 0.2361, 0.0955, 0.031], ["O", 0.0034, 0.3622, 0.2292], ["P", 0.9392, 0.3394, 0.1091], ["P", 0.8674, 0.1808, 0.6872], ["Y", 0.5588, 0.1641, 0.7969], ["O", 0.6687, 0.1539, 0.2727], ["P", 0.094, 0.7819, 0.2586], ["O", 0.6127, 0.4276, 0.9577], ["Y", 0.2166, 0.623, 0.6915], ["O", 0.5419, 0.9598, 0.4674], ["P", 0.418, 0.373, 0.2498], ["O", 0.4466, 0.2518, 0.1907], ["O", 0.4757, 0.5702, 0.6156], ["O", 0.8508, 0.8316, 0.5644], ["O", 0.5263, 0.8404, 0.0528], ["O", 0.6814, 0.7851, 0.9211], ["O", 0.6679, 0.5889, 0.3608], ["O", 0.9924, 0.438, 0.0277], ["O", 0.6102, 0.575, 0.7942], ["O", 0.7286, 0.9443, 0.0705], ["P", 0.6552, 0.444, 0.8324], ["O", 0.0923, 0.0666, 0.3778], ["O", 0.0841, 0.5285, 0.3765], ["O", 0.0422, 0.5435, 0.7154], ["O", 0.8166, 0.926, 0.8204], ["O", 0.2053, 0.5994, 0.002], ["O", 0.5688, 0.7614, 0.6895], ["Y", 0.979, 0.392, 0.8192], ["Y", 0.9667, 0.3561, 0.4389], ["P", 0.2926, 0.3638, 0.8217], ["P", 0.1867, 0.9044, 0.7372], ["O", 0.409, 0.0364, 0.8958], ["O", 0.9213, 0.0754, 0.623], ["O", 0.9103, 0.3003, 0.6334], ["Y", 0.6277, 0.2877, 0.0984], ["O", 0.8431, 0.2336, 0.3794], ["P", 0.3346, 0.5832, 0.9611], ["Y", 0.9028, 0.6551, 0.6116], ["O", 0.9988, 0.8207, 0.341], ["O", 0.2118, 0.2032, 0.2653], ["O", 0.7001, 0.7317, 0.1381], ["O", 0.2803, 0.8783, 0.9689], ["O", 0.9019, 0.7633, 0.9559], ["O", 0.2657, 0.577, 0.5013], ["O", 0.4176, 0.3449, 0.3843], ["Y", 0.4885, 0.1462, 0.3649], ["P", 0.7958, 0.121, 0.3193], ["O", 0.6659, 0.1694, 0.9568], ["O", 0.1666, 0.337, 0.8548], ["O", 0.8763, 0.085, 0.2162], ["P", 0.8128, 0.797, 0.8626], ["O", 0.5477, 0.983, 0.7231], ["O", 0.2988, 0.1221, 0.4551], ["O", 0.6912, 0.6079, 0.5854], ["O", 0.4276, 0.9794, 0.2847], ["P", 0.7036, 0.5198, 0.4668], ["Y", 0.7098, 0.9597, 0.6024], ["O", 0.7914, 0.0233, 0.4158], ["O", 0.8113, 0.7053, 0.7668], ["O", 0.977, 0.2204, 0.0554], ["O", 0.489, 0.1825, 0.5758], ["O", 0.6361, 0.4092, 0.4942], ["O", 0.8403, 0.5093, 0.4772], ["Y", 0.3876, 0.0105, 0.5984], ["O", 0.7881, 0.4434, 0.8179], ["O", 0.011, 0.9759, 0.0187], ["P", 0.6609, 0.8318, 0.0579], ["O", 0.1537, 0.8795, 0.1893], ["Y", 0.0853, 0.8071, 0.9978], ["O", 0.3157, 0.8591, 0.7207], ["O", 0.0532, 0.6883, 0.1676], ["O", 0.3488, 0.4455, 0.9262], ["O", 0.3752, 0.2605, 0.8048], ["O", 0.1336, 0.2674, 0.4679], ["Y", 0.0847, 0.0784, 0.1651], ["P", 0.2841, 0.0117, 0.9422], ["Y", 0.9849, 0.9466, 0.4928], ["P", 0.1864, 0.1676, 0.3927], ["O", 0.3056, 0.437, 0.212], ["P", 0.4491, 0.8886, 0.3824], ["O", 0.9074, 0.1918, 0.8181], ["O", 0.1957, 0.7111, 0.3329], ["O", 0.3532, 0.6558, 0.8471], ["O", 0.1958, 0.0165, 0.823], ["O", 0.5282, 0.4467, 0.216], ["P", 0.5795, 0.631, 0.6696], ["O", 0.807, 0.3489, 0.1239], ["Y", 0.8475, 0.0693, 0.977], ["O", 0.0884, 0.6965, 0.5314]]}, "structure_after_r2scan": {"lattice_angstrom": [[11.004, 0.218, -0.229], [0.218, 11.455, 0.169], [-0.229, 0.169, 11.34]], "sites_fractional": [["O", 0.5213, 0.7743, 0.358], ["O", 0.1163, 0.8011, 0.7814], ["O", 0.4177, 0.6319, 0.0661], ["O", 0.3521, 0.8654, 0.4735], ["Y", 0.444, 0.3761, 0.5737], ["Y", 0.4796, 0.8431, 0.8566], ["O", 0.7274, 0.1624, 0.6758], ["Y", 0.1148, 0.5102, 0.1643], ["O", 0.5836, 0.3674, 0.7422], ["O", 0.1431, 0.956, 0.615], ["P", 0.1542, 0.6023, 0.438], ["O", 0.3154, 0.428, 0.7357], ["Y", 0.5539, 0.6572, 0.2147], ["O", 0.24, 0.0879, 0.0283], ["O", 0.0073, 0.3547, 0.2248], ["P", 0.9375, 0.3355, 0.1052], ["P", 0.8667, 0.1784, 0.6828], ["Y", 0.5524, 0.1671, 0.7963], ["O", 0.654, 0.1532, 0.2588], ["P", 0.1004, 0.7779, 0.2626], ["O", 0.6196, 0.4384, 0.9494], ["Y", 0.2253, 0.6075, 0.6924], ["O", 0.5376, 0.9758, 0.4612], ["P", 0.4163, 0.3856, 0.2469], ["O", 0.4365, 0.2771, 0.1682], ["O", 0.4566, 0.5796, 0.6138], ["O", 0.8588, 0.8352, 0.5631], ["O", 0.5378, 0.8375, 0.0588], ["O", 0.6871, 0.783, 0.922], ["O", 0.6823, 0.5825, 0.3555], ["O", 0.9855, 0.4343, 0.023], ["O", 0.6102, 0.5785, 0.7833], ["O", 0.7442, 0.9337, 0.0687], ["P", 0.6551, 0.4468, 0.8229], ["O", 0.0895, 0.0768, 0.3714], ["O", 0.0663, 0.5254, 0.3713], ["O", 0.0479, 0.5375, 0.7217], ["O", 0.8139, 0.9256, 0.817], ["O", 0.1965, 0.6139, 0.0051], ["O", 0.5534, 0.7653, 0.6844], ["Y", 0.9852, 0.3828, 0.8181], ["Y", 0.9581, 0.3522, 0.4314], ["P", 0.308, 0.3653, 0.8584], ["P", 0.185, 0.9042, 0.7338], ["O", 0.4062, 0.032, 0.8853], ["O", 0.9138, 0.0683, 0.6231], ["O", 0.9173, 0.2899, 0.6249], ["Y", 0.6195, 0.2976, 0.0842], ["O", 0.8311, 0.2359, 0.368], ["P", 0.3304, 0.5958, 0.9718], ["Y", 0.9058, 0.6563, 0.6143], ["O", 0.0092, 0.8228, 0.345], ["O", 0.232, 0.1884, 0.2592], ["O", 0.7191, 0.7225, 0.1404], ["O", 0.289, 0.876, 0.97], ["O", 0.9132, 0.7591, 0.9488], ["O", 0.2587, 0.5348, 0.5019], ["O", 0.4226, 0.3324, 0.3744], ["Y", 0.453, 0.1348, 0.3099], ["P", 0.7871, 0.1243, 0.3091], ["O", 0.6694, 0.1742, 0.9593], ["O", 0.1771, 0.3383, 0.8775], ["O", 0.871, 0.0897, 0.21], ["P", 0.8158, 0.797, 0.858], ["O", 0.558, 0.9838, 0.7252], ["O", 0.3058, 0.1153, 0.4509], ["O", 0.677, 0.6203, 0.5751], ["O", 0.4133, 0.9574, 0.2766], ["P", 0.7013, 0.5224, 0.4729], ["Y", 0.7177, 0.967, 0.6064], ["O", 0.7907, 0.0278, 0.408], ["O", 0.8076, 0.7115, 0.761], ["O", 0.977, 0.2193, 0.0512], ["O", 0.4446, 0.1975, 0.6282], ["O", 0.6268, 0.4201, 0.5008], ["O", 0.8403, 0.5035, 0.5], ["Y", 0.3925, 0.0119, 0.6014], ["O", 0.7907, 0.4399, 0.8054], ["O", 0.0142, 0.9743, 0.0218], ["P", 0.6763, 0.8245, 0.06], ["O", 0.1668, 0.8705, 0.1965], ["Y", 0.0954, 0.8072, 0.9981], ["O", 0.3198, 0.8658, 0.7232], ["O", 0.0472, 0.6963, 0.1699], ["O", 0.3481, 0.4594, 0.9554], ["O", 0.4007, 0.2685, 0.8822], ["O", 0.1413, 0.2722, 0.4495], ["Y", 0.09, 0.0723, 0.161], ["P", 0.2838, 0.0073, 0.9376], ["Y", 0.9814, 0.9518, 0.4834], ["P", 0.1907, 0.1667, 0.3858], ["O", 0.2951, 0.4513, 0.2205], ["P", 0.453, 0.8858, 0.3892], ["O", 0.9104, 0.1861, 0.8136], ["O", 0.1998, 0.6905, 0.3373], ["O", 0.35, 0.6571, 0.8522], ["O", 0.1845, 0.011, 0.823], ["O", 0.524, 0.4609, 0.2207], ["P", 0.5665, 0.6382, 0.6617], ["O", 0.8032, 0.3479, 0.1215], ["Y", 0.8443, 0.0707, 0.975], ["O", 0.095, 0.6785, 0.5314]]}, "run_times": ["r²SCAN and HSE06 on the channel's crystal in our DFT code (8 atoms): 279 s on 16 vCPUs (AMD EPYC).", "melt, quench and vibrations of the glass with PET-MAD, 6 runs (102 atoms): 1,425 to 1,885 s each on 4 vCPUs (Intel Xeon).", "r²SCAN relaxation of the glass in our DFT code, 6 runs (102 atoms): 264 to 601 s each on 16 vCPUs (AMD EPYC, Intel Xeon).", "levels of the glass in our DFT code, once with HSE06 and twice with dielectric-dependent PBE0, 6 runs (102 atoms): 169 to 308 s each on 16 vCPUs (AMD EPYC).", "melt and quench of the insulator on the channel with PET-MAD, 10 runs (244 atoms): 565 to 1,454 s each on 16 vCPUs (AMD EPYC, Intel Xeon).", "r²SCAN relaxation of the stack in our DFT code, 10 runs (244 atoms): 265 to 715 s each on 16 vCPUs (AMD EPYC, Intel Xeon)."]}